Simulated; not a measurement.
{"formula": "LaCoRuGa2", "space_group": "I-4m2", "property": "electric field gradients and quadrupole couplings", "method": {"name": "r²SCAN", "program": "dft", "known_error": "In our tests on 74 crystals, none a known magnet or with a U, 83 quadrupole couplings lay typically 10% from the measured ones, but small ones can be far off, and in four salts with nearly degenerate d orbitals Fe's Mössbauer splittings were mostly 1.6 to 3 times too large."}, "notes": ["The gradients are for atoms at rest. Vzz is the tensor's principal value of largest size. A coupling is the size of eQVzz/h, for the isotope's tabulated quadrupole moment Q (Stone, IAEA, INDC(NDS)-0833, 2021).", "The gradients are those of the magnetic state, whose order, uneven filling of the orbitals or slight distortion can give a site a gradient or an asymmetry that the structure's symmetry forbids. Where it makes a site's atoms differ, the largest is given. An NQR line leaves out the hyperfine field of that order, which would split it.", "The remaining notes are on the crystal's structure and ground state.", "r²SCAN puts the magnetic metals Cr, Fe and Co too low in energy beside many of their compounds, so one that has been made can seem unstable, most of all where that element is among its competing phases.", "r²SCAN can give a metal moments that are too large, or that the real one lacks, and can choose the wrong order."], "caution": "Some of these results are doubtful; see the notes after them.", "structure": {"cell": {"a": 4.336, "c": 9.661}, "sites": [["La", "2a", 0, 0, 0], ["Co", "2c", 0, 0.5, 0.25], ["Ru", "2d", 0, 0.5, 0.75], ["Ga", "4e", 0, 0, 0.3622]], "relaxed_in": "r²SCAN", "starting_structure": "a calculated one from the Alexandria database"}, "values": {"sites": {"La": {"Vzz_1e21_V_per_m2": -13.1, "asymmetry": 0.0, "isotope": "139La", "quadrupole_coupling_size_MHz": 65.3, "highest_NQR_line_MHz": 14.0}, "Co": {"Vzz_1e21_V_per_m2": 1.62, "asymmetry": 0.0, "isotope": "59Co", "quadrupole_coupling_size_MHz": 16.5, "highest_NQR_line_MHz": 3.53}, "Ru": {"Vzz_1e21_V_per_m2": 7.74, "asymmetry": 0.0, "isotope": "101Ru", "quadrupole_coupling_size_MHz": 86.1, "highest_NQR_line_MHz": 25.8}, "Ga": {"Vzz_1e21_V_per_m2": -4.19, "asymmetry": 0.7, "Vzz_axis": "at right angles to c", "isotope": "69Ga", "quadrupole_coupling_size_MHz": 17.3, "highest_NQR_line_MHz": 9.34}}}, "ground_state": {"method": "r²SCAN", "program": "dft", "energy_above_hull_meV_per_atom": 112, "magnetic_order": "ferrimagnetic"}, "notes_on_the_results": {"notes": ["By Löwdin's projections, Ga's p orbital along the axis of Vzz holds 0.77 electrons, and the two across it 0.79 each on average. These counts move charge from anions to cations, so they compare only between sites with like neighbours, and to about 0.03 electron. In our tests an imbalance of under 0.2 electron followed the gradient poorly.", "At La, Co and Ru, a coarser mesh of k-points may change the gradient by up to a quarter, or by 0.04 × 10²¹ V/m² where it is small."]}, "run_times": {"this_property": ["r²SCAN single point with electric field gradients (5 atoms, 4,500 k-points, spin-polarised): 79 s on 16 vCPUs (AMD EPYC).", "r²SCAN single point with electric field gradients (5 atoms, 2,025 k-points, spin-polarised): 2.3 min on 4 vCPUs (AMD EPYC).", "r²SCAN single point (5 atoms, 1,024 k-points, spin-polarised): 81 s on 4 vCPUs (AMD EPYC).", "Together these used 36 vCPU-minutes."]}}